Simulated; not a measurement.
{"formula": "HgCdSeS", "space_group": "R3m", "property": "point defect", "of": {"defect": "In on Cd's site"}, "method": {"name": "DD-RSH-CAM supercell at one k-point, with the atoms held where r²SCAN+rVV10 left them after a search in PBEsol, and corrected for its size", "program": "VASP 6.6.1, with our DFT code for the band gap and the permittivities, and pydefect 0.10.1 for the correction", "known_error": "Seventeen donors' levels were 0.19 eV from measured ones on average, but the six deeper than 0.1 eV were 0.4 off and the worst 1.7."}, "notes": ["Those differ slightly, which adds to the error of any difference between the runs, and can by itself fail a check.", "Charges from +1 to −1 were calculated, in a supercell of 48 atoms whose images lie 11.2 Å apart. There, at one mean-value k-point, away from Γ, VASP relaxed eleven defect structures with PBEsol, and then, with r²SCAN+rVV10, the best at each charge that the defect held. A relaxation stops, often at its first step in the second functional, once it is predicted to gain under 4 meV more in the first or 8 meV in the second, and that gain is counted. One that runs out of steps may have up to 50 meV left. The size correction (after Kumagai and Oba) uses a static permittivity of 13.1 to 15.6 by axis, from our DFT code's perturbation theory with r²SCAN. That functional gives this crystal a direct gap of only 0.21 eV, so the permittivity is a rough one, from a coarse k-mesh that avoids the points of high symmetry.", "A shallow level's depth isn't the hybrid's own, since the model takes its mass and permittivity from the study in r²SCAN.", "The remaining notes are on the crystal's structure and ground state.", "The ground state's two gaps alone don't show whether spin–orbit coupling has inverted the bands."], "caution": "Some of these results are doubtful; see the notes after them.", "values": {"host_band_gap_eV": 0.91, "stable_charges": [1, 0], "transition_levels": [{"charges": "+1/0", "above_valence_band_eV": 0.91, "below_conduction_band_eV": 0.0, "kind": "shallow donor"}]}, "structure": {"cell": {"a": 4.239, "c": 20.782}, "sites": [["Hg", "3a", 0, 0, 0], ["Cd", "3a", 0, 0, 0.4917], ["Se", "3a", 0, 0, 0.6192], ["S", "3a", 0, 0, 0.1227]], "relaxed_in": "r²SCAN+rVV10", "starting_structure": "a calculated one from the Alexandria database"}, "ground_state": {"method": "r²SCAN+rVV10", "program": "our DFT code", "energy_above_hull_meV_per_atom": 37, "magnetic_order": "none"}, "notes_on_the_results": {"notes": ["VASP then ran DD-RSH-CAM on two of the defect's structures and on the perfect cell, with the atoms held. Those are the states that were stable in r²SCAN or might become so, and the hybrid hasn't tested any other charge. The valence-band top is the perfect cell's highest level, moved by r²SCAN's step from its k-point to the true top, and the gap of 0.9 eV is DD-RSH-CAM's by our DFT code. These values leave out spin–orbit coupling, which narrows the ground state's gap by 0.08 eV. DD-RSH-CAM's share of exact exchange falls from 100% at short range to 11% at long range, which is the inverse of the crystal's electronic permittivity, and is half way between at 0.4 Å.", "As the Fermi level rises through the gap, the defect's charge goes from +1 to 0. (+1/0) is shallow: no deeper state of its electron was found, and a hydrogen-like model with a calculated band mass of 0.069 free-electron masses binds it by under 0.01 eV. No negative state was found to be stable in the gap.", "Counting from the valence-band top, the study from r²SCAN+rVV10's energies, in HSE06's gap of 0.7 eV, has (+1/0) shallow, under 0.01 eV from the conduction-band bottom by a hydrogen-like model.", "At a charge of +1, it has 3 S at 2.50 Å and 1 Se at 2.58 Å, where Cd had 3 S at 2.56 Å and 1 Se at 2.65 Å.", "In DD-RSH-CAM some of the charge is in a band at a charge of 0, so that state is left out.", "At a charge of −1 the extra electrons spread widely from each of the search's usual starting structures that settled in PBEsol, whose conduction band lies too low. So four distorted starting structures were relaxed again at a k-point where that band lies 0.64 eV higher. The lowest structure that kept those electrons localised was relaxed in r²SCAN+rVV10 at the usual k-point, and kept them there too.", "These further numbers aren't settled. A state at a charge of 0 isn't counted, since some of the charge is in a band. If it is counted, then by DD-RSH-CAM's own states, at +1 and 0, (+1/0) lies 0.81 eV inside the conduction band. The energy of so spread an electron depends on the cell. At its one k-point, the perfect crystal's lowest empty level lies 1.17 eV above the conduction-band bottom, and the electron gains up to 0.18 eV by exchange with itself.", "With so narrow a gap in r²SCAN the bands are far from parabolic, so the band mass is rough, and so is a shallow level's depth. Only the nearest neighbours are listed, so longer bonds may be left out.", "The remaining notes are on the crystal's structure and ground state.", "In r²SCAN+rVV10, a gap as narrow as this crystal's is often half the real one, or less."]}, "run_times": {"this_property": ["Our DFT code, r²SCAN DFPT permittivity and Born charges with their ground state (4 atoms, 392 k-points, 1,568-point k-mesh for the density and further k-points of its own for the field's response): 65 s on 16 vCPUs (AMD EPYC).", "Our DFT code, RPA@r²SCAN dielectric matrix at one q-point with its ground state (4 atoms, 4 k-points, 968 empty bands, 150 eV screening cutoff): 7 s on 16 vCPUs (AMD EPYC).", "Our DFT code, DD-RSH-CAM single point (4 atoms, 196 k-points): 60 s on 16 vCPUs (AMD EPYC).", "Our DFT code, DD-RSH-CAM's screened stand-in single point with band energies, 2 runs (4 atoms, 196 k-points): 56 s (bands at 1 k-point) and 91 s (bands at 3 k-points) on 16 vCPUs.", "Our DFT code, r²SCAN single point, 2 runs (4 atoms): 6 s (108 k-points) and 12 s (392 k-points) on 4 vCPUs (AMD EPYC).", "Our DFT code, r²SCAN single point with band energies, 4 runs (4 atoms, 242 k-points): from 7 s (bands at 12 k-points) to 20 s (bands at 150 k-points) on 4 vCPUs (AMD EPYC), summing to 45 s.", "Our DFT code, HSE06 single point with band energies, 2 runs (4 atoms, 196 k-points): 29 s (bands at 1 k-point) and 58 s (bands at 3 k-points) on 16 vCPUs (AMD EPYC).", "Our DFT code, r²SCAN single point with band energies (4 atoms, 196 k-points, bands at 4 k-points): 8 s on 4 vCPUs (Intel Xeon Platinum 8488C).", "Our DFT code, r²SCAN DFPT permittivity and Born charges with their ground state (4 atoms, 108 k-points): 4.6 min on 4 vCPUs (Intel Xeon Platinum 8259CL).", "Our DFT code, r²SCAN DFPT Γ-point phonons with their ground state (4 atoms, 108 k-points): 3.9 min on 4 vCPUs (Intel Xeon 6975P-C).", "pydefect, finite-size charge corrections, 12 runs: 2 to 3 s each on 4 vCPUs (AMD EPYC), summing to 33 s.", "Its runs, timed or not, include those on the perfect crystal, and the semilocal search for the defect's structures."]}}